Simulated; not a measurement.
{"formula": "C10H4I2", "space_group": "P2_1/c", "property": "refractive index and optical absorption", "method": {"name": "r²SCAN+rVV10 by independent particles, moved to HSE06's gap, without excitons, local fields, phonons or spin–orbit coupling", "program": "dft", "known_error": "In our tests on three crystals of molecules or rare-gas atoms the refractive index was 6 to 9% too high, partly because their relaxed cells are denser than the measured ones."}, "notes": ["Local fields, which are strong in a molecule or a molecular ion, would lower the index most along its bonds, and can halve the birefringence. If p, d or f levels of I form a band edge, spin–orbit coupling mixes them, which can shrink the spread between polarisations.", "The onsets rest on HSE06's gap, which is too narrow in such crystals, and leave out excitons, which lower a real edge and so take back much of that error, or reverse it. In our two tests, that gap lay 0.3 and 0.4 eV above the measured edge of absorption.", "The remaining notes are on the crystal's structure and ground state.", "In a crystal of molecules, the gap in r²SCAN+rVV10 was typically 35 to 45% narrower than by G₀W₀ in our tests."], "values": {"refractive_index_at_long_wavelengths": 2.05, "electronic_permittivity": 4.19, "refractive_index_at_589_nm": 2.19, "refractive_index_at_589_nm_by_polarisation": {"nearly perpendicular to the bc plane": 1.76, "along b": 2.24, "at 3° from c": 2.5}, "birefringence_at_long_wavelengths": 0.581, "birefringence_at_589_nm": 0.744, "abbe_number": 8.6, "onset_of_direct_absorption_at_1_per_μm_eV": 3.39, "onset_above_band_gap_eV": 0.01, "onset_of_direct_absorption_at_10_per_μm_eV": 3.43, "direct_absorption_at_589_nm_per_μm": 0, "efficiency_of_an_ideal_solar_cell_0.5_μm_thick_by_direct_absorption_percent": 1.7}, "structure": {"cell": {"a": 4.124, "b": 16.77, "c": 7.827, "beta": 116.46}, "sites": [["C", "4e", 0.0067, 0.049, 0.1467], ["C", "4e", 0.0099, 0.0993, 0.2928], ["C", "4e", 0.0073, 0.1438, 0.4148], ["C", "4e", 0.239, 0.5639, 0.5444], ["C", "4e", 0.2458, 0.5157, 0.6891], ["H", "4e", 0.4279, 0.613, 0.5773], ["H", "4e", 0.4386, 0.5276, 0.8357], ["I", "4e", 0.0086, 0.2216, 0.606]], "relaxed_in": "r²SCAN+rVV10", "starting_structure": "a measured one from the Crystallography Open Database"}, "ground_state": {"method": "r²SCAN+rVV10", "program": "dft", "energy_above_hull_meV_per_atom": 493, "magnetic_order": "none"}, "notes_on_the_results": {"notes": ["Every transition is moved up by 0.62 eV, which makes the least direct gap 3.39 eV, as in HSE06. That is also its band gap.", "The transition across r²SCAN+rVV10's least direct gap, at Γ, is allowed: its Kane energy 2|p|²/m is 3.38 eV, as a mean over polarisations. That is summed over the 2 transitions within about 0.03 eV of the lowest.", "Some polarisation reaches 1 per μm at 3.39 eV, and at 3.63 eV all of them do, a spread of 0.24 eV. The first polarisation lies at 11° from c and the last at 37° from a, 89° apart.", "Up to 10 eV, the mean ε₂, smoothed by 0.1 eV, has peaks of 10 at 3.8 eV, 2.6 at 5.0 eV, 4.3 at 6.2 eV and 2.7 at 8.4 eV."]}, "run_times": {"this_property": ["HSE06 single point with band energies (32 atoms, 24 k-points, bands at 4 k-points): 33 s on 32 vCPUs (Intel Xeon).", "r²SCAN+rVV10 single point with independent-particle optics (32 atoms, 40 k-points, 20-point k-mesh for the optics, 179 bands, k·p interpolation between the k-points): 21 s on 16 vCPUs (AMD EPYC).", "r²SCAN+rVV10 single point with independent-particle optics (32 atoms, 40 k-points, 1 k-point for the optics, 52 empty bands): 28 s on 16 vCPUs (Intel Xeon).", "Together these used 31 vCPU-minutes."]}}